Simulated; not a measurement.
{"formula": "CoIrAl2", "space_group": "P4/mmm", "property": "relaxed structure and formation energy", "method": {"name": "r²SCAN", "program": "our DFT code", "known_error": "On magnetic metals in our tests, it missed measured formation enthalpies by 0.08 eV per atom and volumes by 2% on average. Its competing phases and elements may have used any of our builds. Put on one zero, their energies agreed within 0.13 meV per atom in nine of ten, but about one magnetic run in fifty ended in another state."}, "notes": ["A learned potential took the relaxation's first steps, and DFT finished it. No distortion of lower symmetry was looked for, except any that an order of spins or orbitals brings, so the crystal may be unstable against one.", "The values with spin–orbit coupling rest on a further run, with no atom moved and the spins started along c. All the others leave it out. In our tests on six compounds, our DFT code and VASP differed by 0.01 eV per atom on average in the coupling's effect on the formation energy.", "The hull is built from a list of measured and predicted phases of these elements, in the same method. Most of those were relaxed by a learned potential and then loosely by DFT, which in a few left the potential's cell as it was.", "In our tests the cohesive energies of 22 transition metals missed by 0.4 eV per atom on average, and a compound carries its elements' errors in proportion.", "The states at the Fermi level are averaged over about 0.1 eV.", "The formation energy is relative to ferromagnetic fcc Co (lower in r²SCAN than its usual form), fcc Ir and fcc Al.", "r²SCAN puts the magnetic metals Cr, Fe and Co too low in energy beside many of their compounds, so one that has been made can seem unstable, most of all where that element is among its competing phases. In our tests, the formation energies of CoSb, Co₂P, Zr₂Co, HfCo₂, FeGe, FeSi and Cr₃Si lay about 0.1 to 0.2 eV per atom above measured ones, but those of Pt's alloys with Cr or Fe (CrPt₃, FePt, FePt₃ and Fe₃Pt) lay about as far below.", "r²SCAN can give a metal moments that are too large, or that the real one lacks, and can choose the wrong order."], "values": {"formation_energy_eV_per_atom": -0.785, "energy_above_hull_meV_per_atom": 31, "cohesive_energy_eV_per_atom": 5.54, "band_gap_eV": 0.0, "states_at_fermi_level_per_eV_per_atom": 0.16, "unenhanced_sommerfeld_coefficient_mJ_per_K2_per_mol_of_atoms": 0.38, "density_g_per_cm3": 10.01, "volume_Å3_per_atom": 12.65, "magnetic_order": "antiferromagnetic", "kind_of_order_is_decided_in_this_method": true, "net_moment_μB_per_formula_unit": 0.0, "formation_energy_with_spin_orbit_eV_per_atom": -0.772, "band_gap_with_spin_orbit_eV": 0.0, "states_at_fermi_level_with_spin_orbit_per_eV_per_atom": 0.17, "dimensions_of_bonding": 3, "is_polar": false, "nearest_neighbours_Å": {"Co–Al": 2.54, "Ir–Al": 2.54}, "neighbours": {"Co": "8 Al at 2.54 Å, 2 Co at 2.91 Å and 4 Ir at 2.95 Å", "Ir": "8 Al at 2.54 Å, 2 Ir at 2.91 Å and 4 Co at 2.95 Å", "Al": "4 Co at 2.54 Å, 4 Ir at 2.54 Å and 6 Al (2 at 2.91 and 4 at 2.95 Å)"}, "lowest_mixture_of_other_formulas": [{"formula": "CoIr2Al3", "space_group": "P4/mmm", "share_of_atoms": 0.75, "formation_energy_eV_per_atom": -0.885, "structure_is_from": "OQMD"}, {"formula": "CoAl", "space_group": "Pm-3m", "share_of_atoms": 0.25, "formation_energy_eV_per_atom": -0.537, "structure_is_from": "the Materials Project"}], "energy_above_that_mixture_meV_per_atom": 13}, "structure": {"cell": {"a": 4.169, "c": 2.911}, "sites": [["Co", "1a", 0, 0, 0], ["Ir", "1c", 0.5, 0.5, 0], ["Al", "2e", 0, 0.5, 0.5]], "relaxed_in": "r²SCAN", "before_relaxation": {"source": "a calculated one from the Open Quantum Materials Database", "space_group": "P4/mmm", "cell": {"a": 4.158, "c": 2.949}, "sites": [["Co", "1a", 0, 0, 0], ["Ir", "1c", 0.5, 0.5, 0], ["Al", "2e", 0, 0.5, 0.5]]}}, "notes_on_the_results": {"notes": ["The crystal lies 31 meV per atom above another structure of this formula, one from the Materials Project in space group Fm-3m. That structure has a formation energy of −0.816 eV per atom and 12.6 Å³ per atom, and is listed with 4 atoms in its primitive cell. On its own mesh of k-points, that structure's gap is zero in r²SCAN.", "Its electrons could fill whole bands, but these overlap the next by at least 1.96 eV."]}, "run_times": {"relaxation_and_ground_state": ["The learned potential PET-OMat, first guess at the structure, which DFT may not use (4 atoms): 8 s on 4 vCPUs (Intel Xeon).", "Our DFT code, r²SCAN single point, 11 runs: from 6 s (4 atoms, 576 k-points, light settings) to 30 s (16 atoms, 144 k-points, spin-polarised, light settings) on 4 vCPUs (Intel Xeon), summing to 3.0 min.", "Our DFT code, r²SCAN relaxation (4 atoms, 784 k-points, spin-polarised, 5 steps): 16 s on 4 vCPUs (Intel Xeon).", "Our DFT code, r²SCAN relaxation, 2 runs (spin-polarised, 5 steps): 13 s (8 atoms, 8×8×8 k-mesh) and 23 s (4 atoms, 4,096 k-points) on 16 vCPUs (Intel Xeon).", "Our DFT code, r²SCAN single point (16 atoms, 144 k-points, spin-polarised, light settings): 3.9 min on 4 vCPUs (Intel Xeon).", "Our DFT code, r²SCAN single point with band energies (8 atoms, 864 k-points, bands at 216 k-points, spin-polarised): 15 s on 16 vCPUs (Intel Xeon).", "Our DFT code, r²SCAN single point with density of states (8 atoms, 6×6×6 k-mesh, 12×12×12 k-mesh for the density of states, spin-polarised): 9 s on 16 vCPUs (Intel Xeon).", "Our DFT code, r²SCAN+SOC single point with density of states (8 atoms, 6×6×6 k-mesh, 12×12×12 k-mesh for the density of states): 18 s on 16 vCPUs (Intel Xeon).", "Together these used 50 vCPU-minutes."]}}